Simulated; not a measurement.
{"formula": "MgSe", "space_group": "Fm-3m", "property": "Bader charges", "method": {"name": "r²SCAN, with Bader's analysis of the density", "program": "our DFT code", "known_error": "In our tests on over 100 crystals, our DFT code's and VASP's mean charges of an element differed by 0.01 e in the median, and by about 0.3 e at most, in perchlorates, where our DFT code's match a calculation with all the electrons."}, "notes": ["A Bader charge is not an oxidation state: in a salt it's usually smaller, and in an alloy it also counts how the atoms share the space.", "Our own script averages the atoms' charges, and gives any maximum of the density on a bond between two like atoms of a non-metal or metalloid to those atoms.", "The remaining notes are on the crystal's structure and ground state.", "A real form can lie above another if it is made at high pressure or temperature. DFT can also misrank two forms, as r²SCAN puts rutile above anatase, and hcp Co above bcc.", "The gap in r²SCAN is typically 20 to 30% too narrow, by our tests."], "structure": {"cell": {"a": 5.473}, "sites": [["Mg", "4a", 0, 0, 0], ["Se", "4b", 0.5, 0.5, 0.5]], "relaxed_in": "r²SCAN", "starting_structure": "a measured one from the Crystallography Open Database"}, "values": {"mean_charges_e": {"Mg": 1.69, "Se": -1.69}, "mean_basin_volumes_Å3": {"Mg": 6.1, "Se": 34.9}}, "ground_state": {"method": "r²SCAN", "program": "our DFT code", "energy_above_hull_meV_per_atom": 11, "magnetic_order": "none"}, "notes_on_the_results": {"notes": ["The remaining notes are on the crystal's structure and ground state.", "The crystal lies 11 meV per atom above another structure of this formula, one from the Materials Project in space group P6_3mc."]}, "run_times": {"this_property": ["Our DFT code, r²SCAN single point with Bader charges (2 atoms, 1,024 k-points): 2 s on 4 vCPUs (AMD EPYC)."]}}